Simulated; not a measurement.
{"material": "amorphous Zn₃₆In₃₂Sn₃₂ oxide", "family": "amorphous oxide semiconductors", "design": {"base": "In", "second": "Sn", "second_percent": 32, "third": "Zn", "third_percent": 36, "fourth": null, "fourth_percent": 0}, "nominal_atomic_percent": {"In": 12.9, "O": 59.68, "Sn": 12.9, "Zn": 14.52}, "method": "One cell of this glass, which learned potentials quenched from the melt and DFT then relaxed. One cell's values scatter about the glass's. Springs kept the hot anions from pairing. So fast a quench leaves more disorder than a real glass has, and the composition may really crystallise or unmix. VASP then calculated the cells in r²SCAN+rVV10 at one k-point, without spin. A cell counts as relaxed if no force is over 0.15 eV/Å. A learned potential proposes how the ions follow a strain or a field, and directions in which it slides are pinned. That can leave one cell's modulus a fifth too high. The moduli are Voigt's averages, an upper bound. Neighbours are counted within 1.32 times the cation's usual distance to its three nearest anions, and their means are over the cations. The mean bond length averages each kind of bond's median. The formation energy is from the elements' crystals and molecules, whose runs had their own cutoff and k-meshes, with no correction. The electrons' responses are plain r²SCAN's. ε∞ is from our DFT code, by perturbation theory on a 3×3×3 mesh, with the cells as VASP had relaxed them. The ions' part of κ is VASP's, with Born charges from a finite field at one k-point. The spectrum is VASP's, of independent electrons on a 3×3×3 mesh, with the empty bands raised by HSE06's shift. Tauc's line is fitted where α is 30,000 to 200,000 per cm, and no gap is given where it ends well below the cells' lowest transitions. The index is at 633 nm, from our DFT code's ε∞, with that spectrum's dispersion.", "check_against_measurements": {"summary": "Against measurements on dense films and bulk glasses of oxides and oxynitrides, this method's mean error, and its root-mean-square error in a change, were: density 1% low and 5% (45 cases); Young's modulus 18% low and 21% (29 cases); index 1% high and 3% (34 cases); dielectric constant κ 3% low and 37% (76 cases); Tauc gap 13% low and 23% (31 cases, and 1 with no value). Over amorphous materials of all sorts, they were 1% high and 2% for 50 bond lengths, and 1% high and 13% for 53 coordination numbers. No formation energy or thermal conductivity was compared. Those cases had ε∞ from VASP's finite field at one k-point, so the index and κ with our DFT code's ε∞ haven't been compared with measurements.", "properties": {"density": {"bar": "met", "least_change_taken_as_resolved": "12%"}, "Young's modulus": {"bar": "missed, with an error in a change of 21% (23% among films), against a bar of 11% and 64% for predicting no change", "least_change_taken_as_resolved": "26%"}, "refractive index": {"bar": "missed, with an error in a change of 4.1% among films, against a bar of 3.5% and 19% for predicting no change", "least_change_taken_as_resolved": "7%"}, "dielectric constant κ": {"bar": "missed, with an error in a change of 37% (45% among films), against a bar of 15% and 90% for predicting no change", "least_change_taken_as_resolved": "57%"}, "mean bond length": {"bar": "missed, with an error in a change of 2.7% among films, against a bar of 2% and 22% for predicting no change", "least_change_taken_as_resolved": "4%"}, "mean coordination number": {"bar": "missed, with an error in a change of 13% (15% among films), against a bar of 10% and 69% for predicting no change", "least_change_taken_as_resolved": "17%"}}}, "atoms_in_the_cell": {"In": 12, "O": 58, "Sn": 13, "Zn": 14}, "density_g_per_cm3": 6.67, "youngs_modulus_gpa": 126.201, "mean_coordination": 5.385, "mean_bond_length_angstrom": 2.089, "formation_energy_ev_per_atom": -1.735, "static_dielectric_constant": 16.702, "refractive_index": 2.214, "bulk_modulus_gpa": 126.297, "shear_modulus_gpa": 47.321, "electronic_dielectric_constant": 4.546, "hse06_gap_between_levels_at_gamma_ev": 2.147, "failures": [], "structure_from_the_learned_potential": {"cubic_cell_side_angstrom": 10.604, "positions_angstrom": {"In": [[8.794, 5.043, 1.956], [5.338, 5.5, 7.144], [0.017, 1.682, 8.912], [1.021, 8.936, 4.063], [2.93, 1.861, 10.054], [3.297, 6.882, 2.439], [1.428, 4.242, 1.596], [2.503, 9.713, 0.744], [6.565, 7.411, 2.264], [6.326, 2.047, 4.727], [2.111, 6.786, 9.973], [10.429, 7.249, 7.537]], "O": [[0.742, 3.206, 10.25], [1.232, 0.475, 10.379], [3.057, 0.212, 5.576], [2.205, 5.305, 3.406], [1.697, 7.865, 1.398], [6.612, 1.6, 9.53], [7.397, 3.539, 5.994], [2.061, 2.621, 4.467], [3.081, 8.123, 4.246], [7.279, 0.432, 1.504], [7.757, 5.84, 3.504], [9.192, 3.315, 8.225], [3.34, 5.292, 6.3], [6.425, 9.011, 10.307], [5.699, 3.385, 0.913], [8.181, 0.823, 4.463], [0.978, 8.223, 9.029], [4.029, 0.523, 0.583], [6.229, 4.321, 8.571], [3.603, 8.309, 10.32], [5.021, 3.61, 4.122], [9.037, 1.045, 10.237], [9.033, 6.133, 8.77], [10.523, 7.25, 3.565], [6.574, 7.262, 7.955], [0.044, 5.648, 0.742], [3.122, 5.459, 0.672], [2.344, 10.274, 2.858], [7.47, 8.484, 3.944], [1.034, 5.509, 8.532], [1.172, 8.196, 6.198], [1.522, 2.638, 7.561], [8.193, 0.875, 7.52], [10.315, 4.212, 3.183], [6.124, 9.746, 7.874], [4.14, 6.203, 8.797], [7.851, 2.946, 2.725], [3.678, 3.561, 9.219], [8.733, 8.75, 6.25], [8.468, 3.978, 0.213], [5.063, 1.028, 3.361], [5.525, 1.806, 6.718], [2.795, 2.702, 1.575], [0.052, 1.721, 2.23], [5.501, 9.817, 5.375], [9.898, 5.848, 5.887], [8.41, 7.153, 1.138], [4.927, 8.848, 2.337], [3.122, 0.395, 8.397], [9.942, 9.521, 2.241], [5.869, 6.642, 5.507], [8.837, 8.857, 9.142], [0.33, 0.255, 7.355], [3.834, 8.592, 7.326], [5.115, 6.024, 2.618], [6.119, 6.416, 0.023], [0.261, 0.147, 4.763], [10.052, 2.403, 5.616]], "Sn": [[7.093, 2.666, 7.824], [6.72, 8.384, 6.066], [7.625, 10.414, 9.244], [7.773, 7.281, 9.794], [4.105, 9.921, 3.875], [4.981, 8.135, 8.975], [9.539, 2.363, 3.677], [10.072, 4.623, 9.604], [1.452, 1.481, 5.955], [4.504, 0.083, 7.025], [4.891, 4.81, 10.262], [7.454, 2.296, 0.739], [9.315, 0.11, 6.067]], "Zn": [[1.896, 1.54, 2.845], [4.574, 2.659, 2.343], [2.454, 4.317, 7.867], [3.222, 4.164, 4.66], [8.856, 7.105, 4.53], [6.059, 5.195, 4.095], [8.198, 10.034, 2.952], [10.257, 0.283, 0.973], [10.32, 7.688, 1.602], [0.558, 5.577, 4.384], [1.864, 9.5, 7.934], [9.289, 4.103, 6.38], [2.944, 7.297, 6.071], [5.578, 10.25, 1.116]]}}, "structure_relaxed_by_dft": {"cubic_cell_side_angstrom": 10.586, "positions_angstrom": {"In": [[8.797, 5.052, 1.958], [5.327, 5.485, 7.127], [0.02, 1.67, 8.897], [1.018, 8.918, 4.039], [2.919, 1.871, 10.034], [3.308, 6.87, 2.436], [1.439, 4.238, 1.602], [2.49, 9.687, 0.727], [6.556, 7.397, 2.251], [6.317, 2.026, 4.714], [2.1, 6.762, 9.956], [10.393, 7.26, 7.533]], "O": [[0.76, 3.202, 10.234], [1.222, 0.478, 10.363], [3.061, 0.229, 5.555], [2.214, 5.299, 3.398], [1.697, 7.844, 1.406], [6.601, 1.613, 9.522], [7.39, 3.53, 5.97], [2.043, 2.616, 4.452], [3.076, 8.103, 4.247], [7.293, 0.433, 1.494], [7.75, 5.845, 3.496], [9.17, 3.296, 8.214], [3.328, 5.282, 6.284], [6.445, 8.981, 10.322], [5.694, 3.383, 0.912], [8.162, 0.812, 4.464], [0.966, 8.214, 9.037], [4.027, 0.494, 0.514], [6.23, 4.317, 8.556], [3.608, 8.271, 10.327], [5.011, 3.587, 4.132], [9.025, 1.045, 10.216], [9.009, 6.117, 8.754], [10.503, 7.226, 3.56], [6.567, 7.257, 7.919], [0.057, 5.646, 0.728], [3.121, 5.438, 0.671], [2.345, 10.25, 2.843], [7.437, 8.475, 3.943], [1.022, 5.509, 8.505], [1.162, 8.202, 6.2], [1.493, 2.649, 7.537], [8.155, 0.851, 7.497], [10.303, 4.214, 3.189], [6.08, 9.75, 7.918], [4.13, 6.197, 8.772], [7.819, 2.95, 2.734], [3.677, 3.556, 9.183], [8.719, 8.703, 6.238], [8.466, 3.978, 0.221], [5.07, 1.008, 3.324], [5.512, 1.802, 6.707], [2.798, 2.689, 1.571], [0.031, 1.739, 2.219], [5.494, 9.804, 5.383], [9.894, 5.846, 5.897], [8.406, 7.149, 1.128], [4.919, 8.824, 2.341], [3.068, 0.427, 8.354], [9.941, 9.497, 2.252], [5.844, 6.62, 5.48], [8.825, 8.843, 9.081], [0.311, 0.245, 7.344], [3.819, 8.58, 7.324], [5.12, 5.992, 2.59], [6.109, 6.408, 0.005], [0.26, 0.144, 4.748], [10.033, 2.398, 5.614]], "Sn": [[7.084, 2.66, 7.804], [6.702, 8.353, 6.04], [7.608, 10.4, 9.246], [7.766, 7.278, 9.771], [4.098, 9.899, 3.877], [4.979, 8.123, 8.972], [9.515, 2.374, 3.682], [10.059, 4.609, 9.581], [1.446, 1.474, 5.948], [4.485, 0.086, 7.028], [4.883, 4.799, 10.241], [7.446, 2.305, 0.741], [9.293, 0.089, 6.056]], "Zn": [[1.879, 1.526, 2.833], [4.564, 2.686, 2.352], [2.439, 4.313, 7.838], [3.213, 4.149, 4.657], [8.85, 7.098, 4.543], [6.062, 5.164, 4.08], [8.195, 10.012, 2.952], [10.236, 0.278, 0.977], [10.309, 7.663, 1.589], [0.575, 5.57, 4.394], [1.839, 9.476, 7.904], [9.283, 4.102, 6.375], [2.93, 7.277, 6.065], [5.567, 10.268, 1.156]]}}, "run_times": ["r²SCAN response to a field in our DFT code, 4 runs (97 to 104 atoms): 27 to 33 s each on one H100."]}